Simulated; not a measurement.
{"formula": "ScMgIr2", "space_group": "P4/mmm", "property": "plasma frequency and Fermi velocity", "method": {"name": "r²SCAN", "program": "The DFT code and BoltzTraP2 26.3.1", "known_error": "In our tests on 28 metals, its plasma frequencies missed the measured ones by 13% in the median and were mostly too high, most of all in the magnets Fe and FeSn, at 1.7 and 2.6 times the measured."}, "notes": ["BoltzTraP2 interpolated the bands from 288 irreducible k-points. The sums over the Fermi surface are at 300 K, without spin–orbit coupling. The plasma frequency is Drude's, unscreened. All electrons are taken to have one mean free path λ, which isn't calculated. Correlations that make electrons heavier are left out."], "structure": {"cell": {"a": 3.166, "c": 6.235}, "sites": [["Sc", "1a", 0, 0, 0], ["Mg", "1b", 0, 0, 0.5], ["Ir", "2h", 0.5, 0.5, 0.2555]], "relaxed_in": "r²SCAN", "starting_structure": "a calculated one from the Alexandria database"}, "values": {"plasma_frequency_eV": 6.8, "rms_fermi_velocity_1e5_m_per_s": 9.39, "resistivity_times_mean_free_path_1e-16_ohm_m2": 10.3, "lowest_plasma_frequency_eV": 6.6, "highest_plasma_frequency_eV": 7.2, "resistivity_times_mean_free_path_along_best_axis_1e-16_ohm_m2": 8.85, "resistivity_times_mean_free_path_along_worst_axis_1e-16_ohm_m2": 11.1}, "ground_state": {"method": "r²SCAN", "program": "dft", "energy_above_hull_meV_per_atom": 6, "magnetic_order": "none"}, "notes_on_the_results": {"notes": ["The plasma frequency is 6.60 eV in the ab plane and 7.20 along c, with a root mean square of 6.80. On their own k-mesh, these sums have 0.31 states per eV and atom at the Fermi level.", "The resistivity times λ is 11.1 × 10⁻¹⁶ Ω m² in the ab plane and 8.85 along c, with a harmonic mean of 10.3."]}, "run_times": {"this_property": ["r²SCAN single point with band energies, 3 runs (4 atoms, 810 k-points): from 9 s (bands at 288 k-points) to 12 s (bands at 320 k-points) on 4 vCPUs, summing to 31 s.", "BoltzTraP2, band interpolation and Boltzmann transport, 2 runs (4 atoms, 5 bands): 8 s (126 irreducible k-points) and 10 s (288 irreducible k-points) on 4 vCPUs (AMD EPYC).", "Together these used 3.3 vCPU-minutes."]}}